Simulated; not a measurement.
{"formula": "CsNaRuBr6", "space_group": "C2", "property": "altermagnetism and spin splitting", "method": {"name": "r²SCAN+rVV10", "program": "dft", "known_error": "Its classing of a given order agreed with a second analysis for all 137 antiferromagnets in our tests, so it is as sure as the calculated order and structure."}, "notes": ["These values belong to the calculated collinear order, which may well not be the real one, and another order would have others.", "In the calculated order, spins are opposed in all of the Ru–Ru pairs at 6.85 Å and in none at 7.40 Å. The real crystal's pattern can be another.", "The remaining notes are on the crystal's structure and ground state.", "Without a U, the gap in r²SCAN+rVV10 of a compound with moments on an open d shell can be several times too narrow.", "r²SCAN+rVV10 can choose the wrong magnetic order, or give one to a crystal that really has none."], "caution": "The crystal's structure or ground state is in some doubt; see the notes after the results.", "values": {"is_altermagnet": false, "largest_spin_moment_within_a_sphere_μB": 1.39}, "structure": {"cell": {"a": 7.403, "b": 11.529, "c": 7.768, "beta": 92.87}, "sites": [["Cs", "2a", 0, 0, 0], ["Na", "2b", 0, 0.693, 0.5], ["Ru", "2b", 0, 0.333, 0.5], ["Br", "4c", 0.1554, 0.488, 0.673], ["Br", "4c", 0.1672, 0.1856, 0.6787], ["Br", "4c", 0.2462, 0.3271, 0.2888]], "relaxed_in": "r²SCAN+rVV10", "starting_structure": "a calculated one from the Alexandria database"}, "ground_state": {"method": "r²SCAN+rVV10", "program": "dft", "energy_above_hull_meV_per_atom": 93, "magnetic_order": "antiferromagnetic"}, "notes_on_the_results": {"notes": ["It isn't an altermagnet, since a translation takes one spin's atoms to the other's, which makes the two spins' bands the same at every k-point. None of the orders that were searched is one.", "The remaining notes are on the crystal's structure and ground state.", "The crystal's relaxation began in space group P312 with 9 atoms in the primitive cell, and didn't keep that symmetry.", "The ground state leaves out spin–orbit coupling, which is strong on Ru, and can change or remove the moments, and with them the order and any gap."]}}